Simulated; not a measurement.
{"formula": "ScSbSe3", "space_group": "R3m", "property": "effective masses", "method": {"name": "r²SCAN+rVV10 without spin–orbit coupling or phonons, as the bare bands' conductivity masses, averaged over each edge's carriers at 300 K", "program": "The DFT code and BoltzTraP2 26.3.1", "known_error": "In our tests against HSE06 with spin–orbit coupling, r²SCAN's mean masses were 8% off for the electrons of 12 semiconductors and 13% off for the holes of nine, which were mostly too light."}, "notes": ["A carrier's mass is the harmonic mean over directions.", "The distance to the next band is the least at one k-point, among the states within 0.1 eV of the edge.", "Spin–orbit coupling on its heavy atoms can change the masses markedly.", "Coordinates of k are in the reciprocal axes of the conventional cell.", "The remaining notes are on the crystal's structure and ground state.", "Without spin–orbit coupling, a narrow gap in r²SCAN+rVV10 of a compound of Sb, Te, Hg or Tl can be too wide as well as too narrow.", "With spin–orbit coupling a gap in r²SCAN+rVV10 is usually too narrow, so it needn't be nearer the real one than the gap without."], "structure": {"cell": {"a": 3.935, "c": 28.501}, "sites": [["Sc", "3a", 0, 0, 0], ["Sb", "3a", 0, 0, 0.2031], ["Se", "3a", 0, 0, 0.38], ["Se", "3a", 0, 0, 0.6077], ["Se", "3a", 0, 0, 0.8157]], "relaxed_in": "r²SCAN+rVV10", "starting_structure": "a calculated one, made by putting other elements into a structure from the Materials Project or the Crystallography Open Database and relaxing it with the learned potential PET-OMat"}, "values": {"electron_mass_mₑ": 0.88, "electron_masses_by_direction_mₑ": {"in the ab plane": 0.88, "along c": 0.89}, "electron_density_of_states_mass_mₑ": 1.4, "effective_density_of_conduction_states_at_300_K_per_cm3": 4.2e+19, "conduction_bottom_at": "zone-boundary point k = (0, 0, 1.5)", "distance_to_the_next_conduction_band_eV": 0.4, "hole_mass_mₑ": 0.61, "hole_masses_by_direction_mₑ": {"in the ab plane": 0.86, "along c": 0.38}, "hole_density_of_states_mass_mₑ": 1.4, "effective_density_of_valence_states_at_300_K_per_cm3": 4e+19, "valence_top_at": "near k = (0.04, 0.01, 1.5)", "distance_to_the_next_valence_band_eV": 0.82}, "ground_state": {"method": "r²SCAN+rVV10", "program": "dft", "energy_above_hull_meV_per_atom": 41, "magnetic_order": "none"}, "notes_on_the_results": {"notes": ["The remaining notes are on the crystal's structure and ground state.", "Another structure of this formula, one from Alexandria in space group P2_1/m, lies 14 meV per atom below the crystal."]}, "run_times": {"this_property": ["r²SCAN+rVV10 single point with band energies, 3 runs (5 atoms, 100 k-points): from 8 s (bands at 1 k-point) to 15 s (bands at 155 k-points) on 4 vCPUs (AMD EPYC), summing to 33 s.", "r²SCAN+rVV10 single point with band energies, 4 runs (5 atoms, 100 k-points): from 7 s (bands at 256 k-points) to 8 s (bands at 320 k-points) on 16 vCPUs (AMD EPYC), summing to 31 s.", "BoltzTraP2, band interpolation and Boltzmann transport (5 atoms, 4 bands, 693 irreducible k-points): 37 s on 4 vCPUs (Intel Xeon).", "Together these used 13 vCPU-minutes."]}}